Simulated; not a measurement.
{"series": "Al in place of Ru at the interfaces of RuAl (CsCl type)", "what_changes": "the other material or the faces that meet", "about": "These values are gathered from the members' own records, and the series may have further members that aren't given here. A pair of members is compared in the methods that have both. The methods disagree on it if two put it in opposite orders, each by more than any stated margin, and it's otherwise too close to tell if one is within that margin. Signs are counted likewise. A percentage is null where the mean size is within the margin. Agreement between methods doesn't show that they're right.", "quantities": [{"quantity": "segregation energy, in eV: the guest's lowest form at the interface less its lowest in the bulk, so negative where it's bound", "methods_and_checks": [{"for": ["coincidence interface of RuAl(110) with N-terminated TiN(111)", "coincidence interface of RuAl(110) with Si-terminated 3C-SiC(111)", "coincidence interface of RuAl(110) with Ti-terminated TiN(111)", "coincidence interface of RuAl(110) with Ti(0001)", "coincidence interface of RuAl(110) with Ta-terminated WC-type TaN(0001)", "metastable form of the coincidence interface of RuAl(110) with O-terminated α-quartz SiO2(0001)", "coincidence interface of RuAl(110) with O-terminated α-quartz SiO2(0001)"], "about": "r²SCAN relaxations, from a learned potential's search, with the other methods as single points on those structures, scaled to their own lattices. They're at 0 K, with one guest in a small periodic cell. A guest is kept to its named sort of site, in the bulk too, though it may prefer another. In our tests on 6 cases at interfaces, twice the area moved the lowest segregation energy by 0.04 eV on average (8% of the mean size, and at most 0.11 eV), and the change in the work of separation by 0.07 eV on average (8% of the mean size, and at most 0.18 eV). Harder searches on other potentials found a form over 0.05 eV lower, in the bulk or at the interface, in none of 20 random cases, and on the faces in 4 of 20. None of those tests had a compound wire or SiO2. The perfect crystal's energy, from which a segregation energy counts, is corrected to a cell of 432 sites, by r²SCAN's change there, in every method. Too few measurements could be compared to pass or fail our segregation energies at interfaces. Against the only one, a loosely measured enthalpy at Al's interface with Al₂O₃, r²SCAN bound the guest too weakly, by 57% of the measured size."}, {"for": ["coincidence interface of RuAl(110) with hcp Co(0001)"], "about": "A guest is kept to its named sort of site, in the bulk too, though it may prefer another. In our tests on 6 cases at interfaces, twice the area moved the lowest segregation energy by 0.04 eV on average (8% of the mean size, and at most 0.11 eV), and the change in the work of separation by 0.07 eV on average (8% of the mean size, and at most 0.18 eV). Harder searches on other potentials found a form over 0.05 eV lower, in the bulk or at the interface, in none of 20 random cases, and on the faces in 4 of 20. None of those tests had a compound wire or SiO2. The perfect crystal's energy, from which a segregation energy counts, is corrected to a cell of 432 sites, by r²SCAN's change there, in every method. Too few measurements could be compared to pass or fail our segregation energies at interfaces. Against the only one, a loosely measured enthalpy at Al's interface with Al₂O₃, r²SCAN bound the guest too weakly, by 57% of the measured size."}], "members": [{"member": "coincidence interface of RuAl(110) with N-terminated TiN(111)", "r²SCAN": -1.21, "PBEsol": -1.36, "RPBE": -1.15}, {"member": "coincidence interface of RuAl(110) with Si-terminated 3C-SiC(111)", "note": "In r²SCAN, at the interface, the cell without the guest is magnetic, which may be an artefact.", "r²SCAN": -0.29, "PBEsol": -0.4, "RPBE": -0.37}, {"member": "coincidence interface of RuAl(110) with hcp Co(0001)"}, {"member": "coincidence interface of RuAl(110) with Ti-terminated TiN(111)", "r²SCAN": 0.03, "PBEsol": -0.16, "RPBE": -0.08}, {"member": "coincidence interface of RuAl(110) with Ti(0001)", "note": "Some forms at the interface were set aside, since their host stayed below the clean cell's energy without the guest. So that cell isn't its own lowest form. A form at the interface that relaxed about 0.2 eV lower isn't counted, since in it the host took a lower form of its own, whose gain isn't in that figure.", "r²SCAN": 0.24, "PBEsol": 0.18, "RPBE": 0.21}, {"member": "coincidence interface of RuAl(110) with Ta-terminated WC-type TaN(0001)", "r²SCAN": 0.22, "PBEsol": 0.11, "RPBE": 0.16}, {"member": "metastable form of the coincidence interface of RuAl(110) with O-terminated α-quartz SiO2(0001)", "note": "The clean interface is only metastable. In r²SCAN, at the interface, the final single point has forces of up to 0.34 eV/Å, so the form may lie somewhat lower. In r²SCAN and RPBE, at the interface, the cell without the guest is magnetic, which may be an artefact. The clean interface already has Ru on sites of the crystal's Al (0.5 to 2.6 Å from the plane). Sites here are named by their atoms in the clean cell. So a guest or vacancy in such an atom's place is really on the other sublattice, and its binding includes that antisite's removal, while the other element in its place restores the crystal's order.", "r²SCAN": -2.95, "PBEsol": -3.07, "RPBE": -2.89}, {"member": "coincidence interface of RuAl(110) with O-terminated α-quartz SiO2(0001)", "note": "In r²SCAN and RPBE, at the interface, the cell without the guest is magnetic, which may be an artefact. The clean interface already has Ru on sites of the crystal's Al (2.4 to 2.6 Å from the plane). Sites here are named by their atoms in the clean cell. So a guest or vacancy in such an atom's place is really on the other sublattice, and its binding includes that antisite's removal, while the other element in its place restores the crystal's order.", "r²SCAN": -2.06, "PBEsol": -2.08, "RPBE": -2.14}]}, {"quantity": "change in the ideal work of separation, in eV for each guest, when the interface is parted into two free faces, with the guest on the face of the wire", "methods_and_checks": [{"for": ["coincidence interface of RuAl(110) with N-terminated TiN(111)", "coincidence interface of RuAl(110) with Si-terminated 3C-SiC(111)", "coincidence interface of RuAl(110) with Ti-terminated TiN(111)", "coincidence interface of RuAl(110) with Ti(0001)", "coincidence interface of RuAl(110) with Ta-terminated WC-type TaN(0001)", "metastable form of the coincidence interface of RuAl(110) with O-terminated α-quartz SiO2(0001)", "coincidence interface of RuAl(110) with O-terminated α-quartz SiO2(0001)"], "about": "r²SCAN relaxations, from a learned potential's search, with the other methods as single points on those structures, scaled to their own lattices. They're at 0 K, with one guest in a small periodic cell. A guest is kept to its named sort of site, in the bulk too, though it may prefer another. In our tests on 6 cases at interfaces, twice the area moved the lowest segregation energy by 0.04 eV on average (8% of the mean size, and at most 0.11 eV), and the change in the work of separation by 0.07 eV on average (8% of the mean size, and at most 0.18 eV). Harder searches on other potentials found a form over 0.05 eV lower, in the bulk or at the interface, in none of 20 random cases, and on the faces in 4 of 20. None of those tests had a compound wire or SiO2. This sort missed its lab check, of the sign of a guest's effect on adhesion. With the guest in the lowest form that counted on either face, r²SCAN (in some cases r²SCAN+rVV10) had the right sign in 12 of 13 cases where it lowers a measured adhesion, and in 6 of 11 where it raises one (3 of 11 before we found values on oxides' faces unsound, and stopped counting them). With the guest kept on the wire's face those were 9 of 13 and 9 of 11. Most of the measurements are loose, and a bare face can be far more reactive than a real one."}, {"for": ["coincidence interface of RuAl(110) with hcp Co(0001)"], "about": "A guest is kept to its named sort of site, in the bulk too, though it may prefer another. In our tests on 6 cases at interfaces, twice the area moved the lowest segregation energy by 0.04 eV on average (8% of the mean size, and at most 0.11 eV), and the change in the work of separation by 0.07 eV on average (8% of the mean size, and at most 0.18 eV). Harder searches on other potentials found a form over 0.05 eV lower, in the bulk or at the interface, in none of 20 random cases, and on the faces in 4 of 20. None of those tests had a compound wire or SiO2. This sort missed its lab check, of the sign of a guest's effect on adhesion. With the guest in the lowest form that counted on either face, r²SCAN (in some cases r²SCAN+rVV10) had the right sign in 12 of 13 cases where it lowers a measured adhesion, and in 6 of 11 where it raises one (3 of 11 before we found values on oxides' faces unsound, and stopped counting them). With the guest kept on the wire's face those were 9 of 13 and 9 of 11. Most of the measurements are loose, and a bare face can be far more reactive than a real one."}], "members": [{"member": "coincidence interface of RuAl(110) with N-terminated TiN(111)", "note": "In r²SCAN, on the faces, the cell without the guest is magnetic, which may be an artefact.", "r²SCAN": 0.25, "PBEsol": 0.25, "RPBE": 0.24}, {"member": "coincidence interface of RuAl(110) with Si-terminated 3C-SiC(111)", "note": "In r²SCAN, at the interface, the cell without the guest is magnetic, which may be an artefact. In r²SCAN, PBEsol and RPBE, on the faces, the cell without the guest is magnetic, and the guest can change its moments. ", "r²SCAN": -0.7, "PBEsol": -0.76, "RPBE": -0.58}, {"member": "coincidence interface of RuAl(110) with hcp Co(0001)"}, {"member": "coincidence interface of RuAl(110) with Ti-terminated TiN(111)", "note": "In r²SCAN, PBEsol and RPBE, on the faces, the cell without the guest is magnetic, and the guest can change its moments. The clean RuAl parts more easily within itself, so this isn't where the joint would break, and its own atoms may also gain by staying on the other face.", "r²SCAN": -1.02, "PBEsol": -0.98, "RPBE": -0.87}, {"member": "coincidence interface of RuAl(110) with Ti(0001)", "note": "Some forms at the interface were set aside, since their host stayed below the clean cell's energy without the guest. So that cell isn't its own lowest form. A form at the interface that relaxed about 0.2 eV lower isn't counted, since in it the host took a lower form of its own, whose gain isn't in that figure. In r²SCAN, PBEsol and RPBE, on the faces, the cell without the guest is magnetic, and the guest can change its moments. The clean RuAl parts more easily within itself, so this isn't where the joint would break, and its own atoms may also gain by staying on the other face.", "r²SCAN": -1.27, "PBEsol": -1.33, "RPBE": -1.17}, {"member": "coincidence interface of RuAl(110) with Ta-terminated WC-type TaN(0001)", "note": "In r²SCAN, on the faces, the cell without the guest is magnetic, which may be an artefact. The clean RuAl parts more easily within itself, so this isn't where the joint would break, and its own atoms may also gain by staying on the other face.", "r²SCAN": -1.25, "PBEsol": -1.3, "RPBE": -1.15}, {"member": "metastable form of the coincidence interface of RuAl(110) with O-terminated α-quartz SiO2(0001)", "note": "The clean interface is only metastable. In r²SCAN, at the interface, the final single point has forces of up to 0.34 eV/Å, so the form may lie somewhat lower. In r²SCAN and RPBE, at the interface, the cell without the guest is magnetic, which may be an artefact. In r²SCAN, PBEsol and RPBE, on the faces, the cell without the guest is magnetic, and the guest can change its moments. The clean RuAl parts more easily within itself, so this isn't where the joint would break, and its own atoms may also gain by staying on the other face. So its faces are metastable, and the value of a guest that disturbs them is unsure by up to about 2.1 eV. The bare oxygen-rich face is far more reactive than a real one, and the lowest way of pairing its oxygens wasn't searched for. The clean interface already has Ru on sites of the crystal's Al (0.5 to 2.6 Å from the plane). Sites here are named by their atoms in the clean cell. So a guest or vacancy in such an atom's place is really on the other sublattice, and its binding includes that antisite's removal, while the other element in its place restores the crystal's order.", "r²SCAN": 0.83, "PBEsol": 0.61, "RPBE": 0.77}, {"member": "coincidence interface of RuAl(110) with O-terminated α-quartz SiO2(0001)", "note": "In r²SCAN and RPBE, at the interface, the cell without the guest is magnetic, which may be an artefact. In r²SCAN and RPBE, on the faces, the cell without the guest is magnetic, which may be an artefact. The clean RuAl parts more easily within itself, so this isn't where the joint would break, and its own atoms may also gain by staying on the other face. So its faces are metastable, and the value of a guest that disturbs them is unsure by up to about 1.3 eV. The bare oxygen-rich face is far more reactive than a real one, and the lowest way of pairing its oxygens wasn't searched for. The clean interface already has Ru on sites of the crystal's Al (2.4 to 2.6 Å from the plane). Sites here are named by their atoms in the clean cell. So a guest or vacancy in such an atom's place is really on the other sublattice, and its binding includes that antisite's removal, while the other element in its place restores the crystal's order.", "r²SCAN": 0.12, "PBEsol": 0.33, "RPBE": 0.4}]}, {"quantity": "change in the ideal work of separation, in eV for each guest, when the interface is parted into two free faces, with the guest on the face of the other material", "methods_and_checks": [{"for": ["coincidence interface of RuAl(110) with N-terminated TiN(111)", "coincidence interface of RuAl(110) with Si-terminated 3C-SiC(111)", "coincidence interface of RuAl(110) with Ti-terminated TiN(111)"], "about": "r²SCAN relaxations, from a learned potential's search, with the other methods as single points on those structures, scaled to their own lattices. They're at 0 K, with one guest in a small periodic cell. A guest is kept to its named sort of site, in the bulk too, though it may prefer another. In our tests on 6 cases at interfaces, twice the area moved the lowest segregation energy by 0.04 eV on average (8% of the mean size, and at most 0.11 eV), and the change in the work of separation by 0.07 eV on average (8% of the mean size, and at most 0.18 eV). Harder searches on other potentials found a form over 0.05 eV lower, in the bulk or at the interface, in none of 20 random cases, and on the faces in 4 of 20. None of those tests had a compound wire or SiO2. This sort missed its lab check, of the sign of a guest's effect on adhesion. With the guest in the lowest form that counted on either face, r²SCAN (in some cases r²SCAN+rVV10) had the right sign in 12 of 13 cases where it lowers a measured adhesion, and in 6 of 11 where it raises one (3 of 11 before we found values on oxides' faces unsound, and stopped counting them). With the guest kept on the wire's face those were 9 of 13 and 9 of 11. Most of the measurements are loose, and a bare face can be far more reactive than a real one."}, {"for": ["coincidence interface of RuAl(110) with hcp Co(0001)"], "about": "A guest is kept to its named sort of site, in the bulk too, though it may prefer another. In our tests on 6 cases at interfaces, twice the area moved the lowest segregation energy by 0.04 eV on average (8% of the mean size, and at most 0.11 eV), and the change in the work of separation by 0.07 eV on average (8% of the mean size, and at most 0.18 eV). Harder searches on other potentials found a form over 0.05 eV lower, in the bulk or at the interface, in none of 20 random cases, and on the faces in 4 of 20. None of those tests had a compound wire or SiO2. This sort missed its lab check, of the sign of a guest's effect on adhesion. With the guest in the lowest form that counted on either face, r²SCAN (in some cases r²SCAN+rVV10) had the right sign in 12 of 13 cases where it lowers a measured adhesion, and in 6 of 11 where it raises one (3 of 11 before we found values on oxides' faces unsound, and stopped counting them). With the guest kept on the wire's face those were 9 of 13 and 9 of 11. Most of the measurements are loose, and a bare face can be far more reactive than a real one."}], "members": [{"member": "coincidence interface of RuAl(110) with N-terminated TiN(111)", "note": "In r²SCAN, on the faces, the cell without the guest is magnetic, which may be an artefact.", "r²SCAN": -0.25, "PBEsol": -0.68, "RPBE": -0.07}, {"member": "coincidence interface of RuAl(110) with Si-terminated 3C-SiC(111)", "note": "In r²SCAN, at the interface, the cell without the guest is magnetic, which may be an artefact. In r²SCAN, PBEsol and RPBE, on the faces, the cell without the guest is magnetic, and the guest can change its moments. ", "r²SCAN": -0.09, "PBEsol": -0.48, "RPBE": -0.33}, {"member": "coincidence interface of RuAl(110) with hcp Co(0001)"}, {"member": "coincidence interface of RuAl(110) with Ti-terminated TiN(111)", "note": "In r²SCAN, PBEsol and RPBE, on the faces, the cell without the guest is magnetic, and the guest can change its moments. The clean RuAl parts more easily within itself, so this isn't where the joint would break, and its own atoms may also gain by staying on the other face.", "r²SCAN": 0.73, "PBEsol": 0.65, "RPBE": 0.64}]}]}